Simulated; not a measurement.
{"material": "amorphous Ge₂₅As₂₀In₁₄Se₄₁", "family": "infrared chalcogenide glasses", "design": {"base": "Se", "second": "As", "second_percent": 20, "third": "Ge", "third_percent": 25, "fourth": "In", "fourth_percent": 14}, "nominal_atomic_percent": {"As": 20.0, "Ge": 25.0, "In": 14.0, "Se": 41.0}, "method": "One cell of this glass, which learned potentials quenched from the melt and DFT then relaxed. One cell's values scatter about the glass's. The melts were cooled under a load, which was chosen to bring six trial glasses near their measured densities. So fast a quench leaves more disorder than a real glass has, and the composition may really crystallise or unmix. VASP then calculated the cells in r²SCAN+rVV10 at one k-point, without spin. A cell counts as relaxed if no force is over 0.15 eV/Å. A learned potential proposes how the ions follow a strain or a field, and directions in which it slides are pinned. That can leave one cell's modulus a fifth too high. The moduli are Voigt's averages, an upper bound. Neighbours are counted within 0.4 Å of the sum of their covalent radii but not across four-membered rings, and their means are over the atoms. The mean bond length averages each kind of bond's median. The formation energy is from the elements' crystals and molecules, whose runs had their own cutoff and k-meshes, with no correction. The electrons' responses are plain r²SCAN's. The spectrum is of independent electrons on a finer mesh, with the empty bands raised by HSE06's shift. Tauc's line is fitted where α is 100,000 to 400,000 per cm. The index is at 1550 nm, from that spectrum alone. The index leaves out the defects' absorption, below the Tauc gap or under 0.25 eV in r²SCAN. A nearly gapless cell's index can be a fifth from the others'.", "check_against_measurements": {"summary": "Against measurements on chalcogenide films and glasses, this method's mean error, and its root-mean-square error in a change, were: density 3% low and 4% (32 cases, and 1 with no value); Young's modulus 14% low and 20% (32 cases); index 7% high and 11% (18 cases); dielectric constant κ 4% high and 24% (8 cases, and 2 with no value); Tauc gap 22% low and 29% (27 cases). Over amorphous materials of all sorts, they were 1% high and 2% for 50 bond lengths, and 1% high and 13% for 53 coordination numbers. Between like materials the Tauc gap did no better than predicting no change. There were too few cases to judge dielectric constant κ. No formation energy or thermal conductivity was compared.", "properties": {"density": {"bar": "met", "least_change_taken_as_resolved": "10%"}, "Young's modulus": {"bar": "missed, with an error in a change of 20%, against a bar of 13% and 44% for predicting no change", "least_change_taken_as_resolved": "22%"}, "refractive index": {"bar": "missed, with an error in a change of 11%, against a bar of 3.5% and 22% for predicting no change", "least_change_taken_as_resolved": "13%"}, "mean bond length": {"bar": "missed, with an error in a change of 2.7% among films, against a bar of 2% and 22% for predicting no change", "least_change_taken_as_resolved": "4%"}, "mean coordination number": {"bar": "missed, with an error in a change of 13% (15% among films), against a bar of 10% and 69% for predicting no change", "least_change_taken_as_resolved": "17%"}}, "failed": {"Tauc gap, between like materials": "an error in a change of 29%, against a bar of 9% and 24% for predicting no change"}}, "atoms_in_the_cell": {"As": 20, "Ge": 25, "In": 14, "Se": 41}, "density_g_per_cm3": 5.165, "youngs_modulus_gpa": 37.144, "mean_coordination": 3.24, "mean_bond_length_angstrom": 2.555, "formation_energy_ev_per_atom": -0.209, "static_dielectric_constant": 19.786, "refractive_index": 3.687, "tauc_gap_ev": 0.828, "bulk_modulus_gpa": 27.714, "shear_modulus_gpa": 14.548, "electronic_dielectric_constant": 11.622, "hse06_gap_between_levels_at_gamma_ev": 0.95, "failures": [], "structure_from_the_learned_potential": {"cubic_cell_side_angstrom": 13.759, "positions_angstrom": {"As": [[10.945, 11.439, 8.376], [12.828, 6.993, 4.433], [9.499, 10.403, 12.415], [13.376, 8.948, 0.115], [10.236, 8.125, 13.014], [10.371, 6.957, 4.696], [6.686, 2.495, 3.165], [11.766, 11.398, 12.609], [3.001, 8.308, 11.241], [11.671, 7.436, 7.827], [12.35, 9.549, 2.414], [9.592, 1.287, 13.128], [4.07, 6.574, 12.733], [8.434, 2.848, 11.509], [7.296, 4.87, 3.431], [1.624, 10.017, 1.067], [10.188, 8.799, 6.309], [5.945, 12.99, 3.053], [7.253, 4.202, 13.273], [13.741, 6.864, 6.691]], "Ge": [[11.963, 1.21, 2.828], [10.469, 9.847, 10.224], [4.519, 3.701, 6.5], [0.858, 7.016, 11.017], [8.649, 7.578, 1.04], [3.769, 13.376, 0.245], [13.05, 1.404, 12.502], [10.034, 8.539, 2.823], [5.71, 2.789, 0.881], [3.448, 8.287, 1.411], [8.914, 6.993, 11.302], [12.536, 8.307, 10.009], [1.226, 0.036, 13.424], [3.336, 11.316, 6.304], [3.568, 0.721, 8.598], [0.065, 6.66, 0.759], [8.912, 5.036, 1.339], [13.335, 1.634, 8.741], [11.891, 11.699, 1.275], [2.51, 10.39, 12.643], [6.45, 6.138, 11.807], [0.896, 9.132, 7.065], [11.536, 13.598, 9.411], [11.24, 13.644, 11.828], [6.758, 4.897, 5.988]], "In": [[6.401, 10.415, 2.574], [4.615, 7.205, 8.823], [1.422, 0.439, 4.809], [12.619, 4.481, 3.73], [10.248, 12.204, 4.612], [8.583, 12.643, 8.127], [5.709, 12.721, 5.666], [4.612, 7.313, 4.806], [10.583, 5.063, 8.418], [5.519, 11.177, 9.299], [6.367, 1.224, 11.15], [3.035, 4.308, 2.985], [3.489, 4.475, 11.072], [10.45, 1.97, 6.227]], "Se": [[8.513, 3.907, 7.269], [11.823, 10.244, 5.328], [6.813, 10.785, 7.076], [6.558, 7.219, 6.566], [6.787, 8.98, 0.481], [12.481, 3.477, 7.324], [5.734, 8.94, 10.511], [7.309, 12.619, 10.505], [0.144, 12.998, 1.729], [2.017, 5.708, 9.199], [4.634, 11.433, 12.848], [13.744, 2.853, 10.743], [12.267, 0.179, 5.332], [3.608, 12.887, 2.572], [1.778, 1.867, 7.533], [1.049, 11.083, 5.647], [9.789, 1.358, 8.852], [5.63, 0.93, 7.507], [0.761, 2.818, 3.222], [11.474, 2.659, 0.1], [3.435, 3.159, 0.572], [1.784, 6.7, 2.459], [3.087, 12.113, 8.784], [3.732, 1.67, 10.831], [5.368, 5.971, 2.568], [11.792, 5.742, 1.482], [10.351, 3.12, 3.848], [3.334, 8.903, 7.093], [0.626, 5.262, 12.677], [2.944, 5.447, 5.532], [8.532, 10.022, 4.069], [6.06, 0.565, 0.032], [8.485, 0.06, 5.678], [4.085, 9.532, 3.628], [4.554, 2.406, 4.295], [5.885, 4.985, 9.73], [0.37, 9.962, 9.218], [1.135, 12.162, 11.679], [10.585, 5.297, 10.981], [8.853, 8.314, 9.293], [10.106, 13.063, 2.113]]}}, "structure_relaxed_by_dft": {"cubic_cell_side_angstrom": 13.791, "positions_angstrom": {"As": [[10.626, 11.305, 8.358], [12.795, 6.989, 4.375], [9.35, 10.227, 12.478], [13.376, 8.904, 0.226], [10.299, 8.008, 13.017], [10.353, 6.938, 4.731], [6.73, 2.457, 3.181], [11.631, 11.278, 12.62], [2.653, 8.408, 11.057], [11.842, 7.432, 7.775], [12.356, 9.572, 2.478], [9.45, 1.143, 13.132], [3.278, 6.496, 12.683], [8.497, 2.846, 11.553], [7.384, 4.828, 3.436], [1.615, 9.948, 1.14], [10.249, 8.773, 6.388], [5.917, 12.999, 3.019], [7.372, 4.143, 13.342], [0.106, 7.014, 6.595]], "Ge": [[11.984, 1.196, 2.781], [10.21, 9.828, 10.198], [4.684, 3.786, 6.552], [0.537, 7.141, 10.889], [8.744, 7.506, 1.075], [3.616, 13.427, 0.242], [12.845, 1.257, 12.333], [10.038, 8.569, 2.889], [5.728, 2.812, 0.892], [3.442, 8.17, 1.468], [9.064, 6.583, 11.416], [12.416, 8.521, 9.925], [1.023, 13.784, 13.414], [3.348, 11.464, 6.382], [3.685, 0.978, 8.512], [0.026, 6.653, 0.974], [9.071, 4.96, 1.401], [13.512, 1.55, 8.5], [11.817, 11.668, 1.251], [2.338, 10.339, 12.669], [6.535, 6.141, 12.031], [0.982, 9.308, 7.002], [11.822, 13.259, 9.398], [11.015, 13.455, 11.721], [6.975, 4.908, 5.975]], "In": [[6.37, 10.403, 2.568], [6.262, 7.668, 8.843], [1.541, 0.501, 4.9], [12.667, 4.361, 4.107], [10.309, 12.19, 4.669], [8.498, 12.84, 8.248], [5.722, 12.741, 5.667], [4.598, 7.431, 4.949], [10.859, 5.018, 8.395], [5.387, 11.354, 9.48], [6.309, 1.407, 11.155], [3.106, 4.363, 3.096], [3.449, 4.851, 10.506], [10.518, 1.931, 6.232]], "Se": [[8.629, 3.944, 7.411], [11.888, 10.197, 5.382], [6.739, 10.851, 7.271], [6.899, 7.368, 6.278], [6.818, 8.84, 0.546], [12.597, 3.582, 7.013], [5.692, 9.176, 10.828], [7.256, 12.803, 10.632], [0.065, 12.939, 1.727], [1.323, 5.615, 9.185], [4.464, 11.45, 12.888], [13.72, 2.711, 10.681], [12.338, 0.168, 5.223], [3.542, 12.937, 2.595], [2.068, 2.241, 7.384], [1.069, 11.343, 5.696], [10.136, 1.252, 8.831], [5.819, 0.974, 7.512], [0.841, 2.811, 3.34], [11.332, 2.493, 0.034], [3.48, 3.349, 0.618], [1.748, 6.712, 2.646], [3.038, 12.463, 8.842], [3.74, 1.995, 10.717], [5.429, 6.047, 2.694], [11.974, 5.358, 1.489], [10.312, 3.059, 3.832], [3.404, 9.163, 7.307], [0.955, 5.515, 12.801], [3.027, 5.522, 5.714], [8.528, 10.061, 4.076], [5.911, 0.582, 13.75], [8.497, 0.008, 5.707], [4.014, 9.565, 3.649], [4.623, 2.446, 4.353], [5.979, 5.137, 9.699], [0.262, 10.103, 9.171], [0.944, 12.082, 11.739], [10.931, 5.08, 10.996], [8.964, 7.82, 9.326], [10.096, 13.096, 2.151]]}}, "run_times": ["melt and quench on a learned NEP in LAMMPS, and an anneal on PET-MAD-S 1.6, 6 runs (100 atoms): 1,017 to 1,588 s each on 4 vCPUs (AMD EPYC).", "r²SCAN+rVV10 relaxation in VASP, 6 runs (100 atoms): 600 to 1,342 s each on 16 vCPUs (AMD EPYC, Intel Xeon).", "r²SCAN response to a field in VASP, 4 runs (100 atoms): 1,745 to 3,956 s each on 16 vCPUs (AMD EPYC).", "r²SCAN+rVV10 force constants in VASP, 4 runs (100 atoms): 420 to 824 s each on 16 vCPUs (AMD EPYC).", "r²SCAN+rVV10 elastic constants in VASP, 6 runs (100 atoms): 510 to 1,672 s each on 16 vCPUs (AMD EPYC, Intel Xeon).", "HSE06 levels in VASP, 4 runs (100 atoms): 200 to 311 s each on 16 vCPUs (AMD EPYC, Intel Xeon).", "r²SCAN optical spectrum in VASP, 4 runs (100 atoms): 399 to 784 s each on 16 vCPUs (AMD EPYC)."]}